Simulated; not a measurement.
{"formula": "K2TeOF4", "space_group": "Cmcm", "property": "band gap under pressure", "method": {"name": "r²SCAN, from cells of slightly less and more volume with the shape and atoms relaxed, at 0 K", "program": "dft", "known_error": "In our tests of r²SCAN on nine mostly stiff crystals without moments, the gap's dE/d ln V was on average 1.0 eV from the measured one and its dE/dP 7 meV per GPa, though a soft crystal's error per GPa can be many times that."}, "notes": ["The slopes leave out spin–orbit coupling, which can change them.", "The remaining notes are on the crystal's structure and ground state.", "The gap of a halide in r²SCAN is typically 25 to 35% too narrow, by our tests."], "caution": "Some of these results are doubtful; see the notes after them.", "structure": {"cell": {"a": 6.257, "b": 13.48, "c": 6.638}, "sites": [["K", "4c", 0, 0.0616, 0.25], ["K", "4c", 0, 0.7463, 0.25], ["Te", "4c", 0, 0.3943, 0.25], ["O", "4c", 0, 0.2612, 0.25], ["F", "16h", 0.2401, 0.3892, 0.0346]], "relaxed_in": "r²SCAN", "starting_structure": "a calculated one from the Materials Project"}, "values": {"gap_slope_with_pressure_meV_per_GPa": -58.1, "gap_slope_with_log_volume_eV": 1.22, "least_direct_gap_slope_with_log_volume_eV": 1.41, "hydrostatic_bulk_modulus_GPa": 21.0}, "ground_state": {"method": "r²SCAN", "program": "dft", "energy_above_hull_meV_per_atom": 9, "band_gap_eV": 5.47, "band_gap_with_spin_orbit_eV": 5.41, "magnetic_order": "none"}, "notes_on_the_results": {"notes": ["With 2% less and more volume (steps of 0.02 in ln V), and the shape and atoms relaxed, the pressure changes by +0.45 and −0.38 GPa, which is a bulk modulus of 21.0 GPa. Each 1% of volume changes a by 0.22%, b by 0.62% and c by 0.16%.", "The r²SCAN gap changes by −25 meV when squeezed and by +24 meV when stretched, so dE/d ln V is 1.22 eV and dE/dP is −58.1 meV per GPa.", "The least direct gap changes by −30 meV when squeezed and by +27 meV when stretched, so its dE/d ln V is 1.41 eV and its dE/dP is −67.1 meV per GPa.", "A small strain leads to a lower energy, so the structure may be unstable, and these results are for it with its symmetry kept."]}, "run_times": {"this_property": ["r²SCAN relaxation in a fixed cell, 6 runs (16 atoms, 144 k-points): from 12 s (3 steps) to 20 s (5 steps) on 16 vCPUs (AMD EPYC), summing to 96 s.", "r²SCAN single point with band energies, 3 runs (16 atoms, 36 k-points): from 15 s (bands at 37 k-points) to 19 s (bands at 38 k-points) on 4 vCPUs (AMD EPYC), summing to 52 s.", "Together these used 29 vCPU-minutes."]}}